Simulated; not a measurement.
{"formula": "K3In2As3", "space_group": "Cmce", "property": "band gap", "method": {"name": "HSE06, without phonons or spin–orbit coupling, but for the values that name the coupling", "program": "dft", "known_error": "In our tests on 150 semiconductors to which it gave 1 to 4 eV, HSE06 missed the measured gap by 0.3 eV on average, and was up to about 1 eV too narrow in ionic ones."}, "notes": ["Coordinates of k are in the reciprocal axes of the conventional cell."], "caution": "The crystal's structure or ground state is in some doubt; see the notes after the results.", "structure": {"cell": {"a": 19.758, "b": 6.766, "c": 14.759}, "sites": [["K", "8f", 0, 0.1541, 0.1393], ["K", "16g", 0.1573, 0.2278, 0.8246], ["In", "8d", 0.239, 0, 0], ["In", "8d", 0.4166, 0, 0], ["As", "8f", 0, 0.1655, 0.3814], ["As", "16g", 0.1741, 0.2259, 0.5988]], "relaxed_in": "r²SCAN+rVV10", "starting_structure": "a measured one from the Crystallography Open Database"}, "values": {"band_gap_eV": 1.43, "gap_type": "indirect, but nearly direct", "valence_top_at": "zone-boundary point k = (1, 0, 0)", "conduction_bottom_at": "Γ", "least_direct_gap_eV": 1.44, "least_direct_gap_at": "Γ", "band_gap_with_spin_orbit_eV": 1.43}, "ground_state": {"method": "r²SCAN+rVV10", "program": "dft", "energy_above_hull_meV_per_atom": 0, "band_gap_eV": 1.13, "magnetic_order": "none"}, "notes_on_the_results": {"notes": ["Spin–orbit coupling doesn't change the gap in r²SCAN on this structure, and so is taken not to change HSE06's.", "The remaining notes are on the crystal's structure and ground state.", "Learned potentials relaxed some other structures of this formula and put them higher, and DFT didn't calculate them, so one may still be lower."]}, "run_times": {"this_property": ["HSE06 single point with band energies (32 atoms, 6 k-points, bands at 5 k-points): 40 s on 32 vCPUs (AMD EPYC).", "r²SCAN single point (32 atoms, 12 k-points): 41 s on 4 vCPUs (Intel Xeon).", "r²SCAN single point (32 atoms, 48 k-points): 21 s on 16 vCPUs (Intel Xeon).", "r²SCAN single point with band energies, 2 runs (32 atoms, 12 k-points): 9 s (bands at 10 k-points) and 28 s (bands at 44 k-points) on 16 vCPUs (AMD EPYC).", "r²SCAN+SOC single point with band energies (32 atoms, 12 k-points, with a search for the band edges over many further k-points): 55 s on 16 vCPUs (AMD EPYC).", "Together these used 54 vCPU-minutes.", "Of these, the runs added for a study of the band edges with spin–orbit coupling (methods run: r²SCAN, r²SCAN+SOC) used 33 vCPU-minutes.", "A calculation may also rest on runs that weren't added for it."]}}